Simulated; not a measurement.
{"material": "amorphous B₅₀Si₅₀ oxynitride with 5% N", "nominal_atomic_percent": {"B": 18.47, "N": 3.15, "O": 59.91, "Si": 18.47}, "how_its_cells_were_made": "The learned potential PET-MAD-S 1.6 cooled 6 melts of about 102 atoms (starting temperature 4200 to 4500 K) at 120 K/ps, with its pressure corrected to DFT's, to 45% of their starting temperature, and then to 300 K in a few ps. VASP, in r²SCAN+rVV10 without spin, then relaxed each glass's atoms and volume at 0 K. Springs kept the hot anions from pairing. So fast a quench leaves more disorder than a real glass has, and the composition may really crystallise or unmix.", "cell": "Number 5 of 6. One cell's values scatter about the glass's.", "atoms_in_the_cell": {"B": 19, "N": 3, "O": 62, "Si": 19}, "structure": {"method": "A learned potential's quench, last relaxed in r²SCAN+rVV10 by our DFT code.", "cubic_cell_side_angstrom": 11.356, "positions_angstrom": {"B": [[0.01, 0.86, 6.06], [7.9, 7.16, 0.76], [0.51, 11.23, 1.39], [3.07, 2.01, 2.81], [8.36, 9.59, 5.24], [6.7, 4.08, 3.45], [2.18, 9.58, 1.6], [3.82, 7.49, 9.84], [7.01, 0.85, 0.6], [9.58, 5.61, 11.3], [0.31, 5.14, 1.22], [11.33, 6.61, 7.31], [0.62, 4.74, 8.38], [5.46, 1.78, 3.08], [6.9, 6.02, 5.36], [6.47, 11.16, 7.94], [7.72, 3.09, 1.41], [1.01, 2.96, 2.15], [3.76, 9.51, 11.15]], "N": [[5.57, 3.2, 3.49], [7.73, 8.26, 1.67], [1.05, 6.41, 6.47]], "O": [[8.84, 8.84, 4.2], [3.27, 10.05, 0.94], [5.82, 10.01, 8.17], [6.93, 5.07, 4.36], [1.35, 10.52, 2.19], [6.48, 11.01, 0.91], [0.36, 1.43, 9.31], [1.04, 10.27, 8.81], [8.21, 9.01, 6.45], [4.25, 1.36, 2.55], [10.82, 5.11, 0.14], [1.92, 4.48, 8.72], [11.28, 2.84, 3.0], [10.02, 10.89, 9.67], [5.87, 0.85, 7.33], [10.43, 1.43, 6.91], [9.32, 2.41, 9.16], [4.08, 10.34, 10.11], [3.3, 10.51, 7.55], [3.28, 7.52, 5.44], [8.97, 6.32, 0.96], [8.03, 10.91, 5.08], [6.37, 0.83, 3.48], [3.55, 6.17, 9.86], [10.87, 0.59, 1.96], [7.76, 11.29, 8.43], [8.07, 6.35, 5.99], [8.75, 10.39, 1.94], [1.16, 0.36, 6.58], [5.75, 6.66, 5.72], [7.37, 2.04, 5.52], [4.71, 2.67, 5.92], [8.69, 3.2, 0.43], [0.42, 6.14, 2.11], [11.29, 5.91, 8.53], [1.01, 7.88, 4.1], [3.99, 8.17, 8.65], [8.96, 1.53, 3.49], [6.46, 5.49, 9.07], [11.25, 3.66, 7.91], [1.13, 4.04, 1.36], [4.43, 3.83, 9.09], [10.55, 8.43, 2.25], [1.8, 8.28, 1.63], [6.81, 3.05, 9.99], [7.13, 7.1, 10.98], [7.62, 3.97, 2.4], [3.94, 5.03, 4.78], [7.96, 9.7, 10.7], [3.86, 8.15, 11.04], [6.81, 2.01, 1.25], [11.14, 0.78, 4.71], [7.96, 0.92, 10.83], [6.59, 3.46, 7.49], [2.96, 2.79, 3.94], [1.98, 1.97, 2.01], [3.94, 5.63, 7.3], [10.24, 7.47, 7.06], [0.64, 11.1, 0.01], [8.04, 7.43, 8.48], [8.92, 5.44, 10.1], [1.38, 9.14, 6.35]], "Si": [[10.58, 1.41, 3.33], [1.7, 10.37, 7.29], [3.4, 5.06, 8.69], [10.73, 2.24, 8.3], [7.6, 9.8, 0.94], [4.17, 6.25, 5.83], [7.66, 6.38, 9.62], [8.29, 2.58, 10.34], [4.27, 9.77, 8.58], [6.13, 2.24, 6.54], [0.25, 11.26, 9.82], [7.72, 0.96, 4.37], [6.02, 3.97, 8.9], [4.27, 3.49, 4.58], [8.46, 10.92, 9.8], [9.08, 8.9, 2.62], [1.63, 7.67, 5.61], [8.66, 7.52, 6.97], [0.61, 7.67, 2.58]]}}, "density": {"method": "The volume that VASP's r²SCAN+rVV10 gave after the learned potential's quench.", "known_error": "It was 4% from the measured density (root mean square) in 45 oxide glasses and dense films.", "g_per_cm3": 2.01}, "thermal_conductivity": {"method": "Calculated by the harmonic theory of Allen and Feldman, in r²SCAN+rVV10 without spin, by our plane-wave PAW DFT code. That relaxed the cell's atoms again at its volume, to 0.003 eV/Å, and found its force constants by perturbation theory, at 500 eV and Γ. They were interpolated to 4×4×4 wavevectors, with the long-ranged forces of the Born charges. A mode's diffusivity sums its couplings to the others by the heat flux, and we gave that sum's delta function a Gaussian's standard deviation of 1.8 meV, which is four spacings of the lower half of the modes. The modes have Bose–Einstein statistics, and the structure is frozen at every temperature. Anharmonicity, the long free paths of sound waves, any electrons' heat and a film's interfaces are left out.", "known_error": "It usually reads low, and it failed its check on films. For about 55 bulk oxide glasses at room temperature, it gave a median 0.8 of the measured value, and 0.65 to 1.1 for eight in ten. About a quarter of those were measured as diffusivities, which we multiplied by our own heat capacities. For 19 oxide and nitride films the median was 0.8 too, but that range was 0.5 to 1.6, and it predicted the changes between one laboratory's films no better than assuming none. In–Zn and In–Ga–Zn oxides read 0.45 to 0.75, and no oxide of Hf or Zr could be checked. Other temperatures are nearly unchecked, and the cold values can be much lower still, as Si₃N₄'s was at 100 K.", "at_300_k_w_per_m_k": 0.683, "along_x_y_and_z_at_300_k_w_per_m_k": [0.667, 0.62, 0.761], "by_temperature_w_per_m_k": {"100 K": 0.33, "150 K": 0.456, "200 K": 0.551, "250 K": 0.624, "300 K": 0.683, "400 K": 0.77, "500 K": 0.831, "600 K": 0.874}}, "dielectric_response": {"method": "Perturbation theory in r²SCAN+rVV10 by our DFT code, on a shifted 2×2×2 mesh, with the ions' part from the harmonic modes at Γ. One soft mode can dominate that part in a cell.", "known_error": "These weren't themselves checked against measurements. In 356 oxide cells both constants were a median 2% above those of a method in VASP, whose static constant erred by about 25% against measured oxides. That one was 1.6 to 1.8 times too high for five of nine films with much La or Zr, and only 0.4 to 0.6 of the four highest measured constants, those of Nb₂O₅, SrTa₂O₆, LaLuO₃ and a bismuth borate.", "electronic_dielectric_constant": 2.16, "static_dielectric_constant": 3.68, "mean_born_charges_e": {"B": 2.21, "N": -1.75, "O": -1.58, "Si": 3.21}}, "run_times": ["r²SCAN+rVV10 relaxation, perturbation theory with a field and Allen–Feldman sums in our DFT code (103 atoms): 483 s on 16 vCPUs (AMD EPYC)."]}